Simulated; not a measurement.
{"formula": "WMo", "space_group": "Fd-3m", "property": "surface energy and work function", "of": {"face": "(1 0 0)", "termination": "WMo, with WMo at 1.58 Å beneath it as cut"}, "method": {"name": "r²SCAN on a slab", "program": "dft", "known_error": "In our r²SCAN tests, work functions were 0.2 eV too low on average and up to 0.7 (37 faces of 16 crystals), and five elements' mean surface energies within 21% of measurement; compounds' are untested."}, "notes": ["The surface stress is rough: in our test on one face of a metal, it went from 0.8 to 1.9 N/m with the mesh and the thickness.", "The cut breaks 40.1 W–Mo (2.74 to 3.16 Å), 10.0 Mo–Mo (2.74 Å) and 10.0 W–W (2.74 Å) bonds per nm², for the two new faces together.", "The slab is bare and stoichiometric. A learned potential (PET-OMat) chose its cut and starting positions, from which r²SCAN relaxed it. A reconstruction may have been missed, and no other thickness was tried.", "The values leave out spin–orbit coupling."], "values": {"surface_energy_J_per_m2": 3.96, "work_function_eV": 3.94, "tensile_surface_stress_averaged_over_directions_N_per_m": 2.6, "outer_atoms_move_out_from_slab_middle_A": {"W": -0.18, "Mo": -0.17}}, "structure": {"origin_choice": 2, "cell": {"a": 6.32}, "sites": [["W", "8a", 0.125, 0.125, 0.125], ["Mo", "8b", 0.375, 0.375, 0.375]], "relaxed_in": "r²SCAN", "starting_structure": "an ordered model of a disordered alloy, made by putting other elements into a structure from the Materials Project or the Crystallography Open Database and relaxing it with the learned potential PET-OMat", "slab": {"atoms": 20, "thickness_A": 15.8, "surface_cell": {"a": 4.47, "b": 4.47, "gamma": 90.0}}}, "ground_state": {"method": "r²SCAN", "program": "dft", "energy_above_hull_meV_per_atom": 7, "magnetic_order": "none"}, "notes_on_the_results": {"notes": ["Another cut of this face gives 3.9 J/m².", "The remaining notes are on the crystal's structure and ground state.", "The crystal lies 7 meV per atom above another structure of this formula, one from OQMD in space group Pm-3m."]}, "run_times": {"this_property": ["The learned potential PET-OMat, first guess at the structure, which DFT may not use (4 atoms): 9 s on 4 vCPUs (Intel Xeon).", "The learned potential PET-OMat, screening and relaxations of candidate slabs, 3 runs (at most 112 atoms): from 18 s (1 face) to 77 s (8 faces) on 16 vCPUs, summing to 2.0 min.", "r²SCAN relaxation in a fixed cell, 4 runs (cell with vacuum): from 8 s (16 atoms, 81 k-points, 7 steps) to 66 s (40 atoms, 36 k-points, 5 steps) on 16 vCPUs (AMD EPYC), summing to 2.0 min.", "r²SCAN single point, 4 runs (cell with vacuum): from 8 s (16 atoms, 169 k-points) to 59 s (40 atoms, 81 k-points) on 16 vCPUs (AMD EPYC), summing to 2.2 min.", "r²SCAN single point, 4 runs: from 17 s (4 atoms, 3,549 k-points) to 49 s (4 atoms, 3,393 k-points) on 4 vCPUs, summing to 2.2 min.", "Together these used 1.8 vCPU-hours.", "These runs were for 4 cuts of its faces together."]}}